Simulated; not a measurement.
{"formula": "Rb2NiMnBr6", "space_group": "Fm-3m", "property": "relaxed structure and formation energy", "method": {"name": "r²SCAN+U+rVV10 (U = 2.4 eV on Ni and 1.7 eV on Mn)", "program": "dft", "known_error": "On oxides and halides with a U in our tests, it missed measured formation enthalpies by 0.03 eV per atom and volumes by 2% on average. Its competing phases and elements may have used any of our builds. Put on one zero, their energies agreed within 0.13 meV per atom in nine of ten, but about one magnetic run in fifty ended in another state."}, "notes": ["A learned potential took the relaxation's first steps, and DFT finished it. No distortion of lower symmetry was looked for, except any that an order of spins or orbitals brings, so the crystal may be unstable against one.", "The hull is built from a list of measured and predicted phases of these elements, in the same method. Most of those were relaxed by a learned potential and then loosely by DFT, which in a few left the potential's cell as it was.", "The energies of the metals with a U, and of O₂, F₂ and Cl₂, each have a shift that is fitted to measured formation enthalpies.", "The formation energy is relative to bcc Rb, Ni's fitted energy, Mn's fitted energy and solid Br₂.", "Our list of phases has no other structure of this formula, so none was compared.", "In our tests on five chlorides and bromides, the gap in r²SCAN with a U was up to 1.5 eV too narrow.", "r²SCAN+U+rVV10 can choose the wrong magnetic order, or give one to a crystal that really has none."], "structure": {"cell": {"a": 10.429}, "sites": [["Rb", "8c", 0.25, 0.25, 0.25], ["Ni", "4a", 0, 0, 0], ["Mn", "4b", 0.5, 0.5, 0.5], ["Br", "24e", 0.2455, 0, 0]], "relaxed_in": "r²SCAN+U+rVV10 (U = 2.4 eV on Ni and 1.7 eV on Mn)", "before_relaxation": {"source": "a calculated one from the Alexandria database", "space_group": "Fm-3m", "cell": {"a": 10.491}, "sites": [["Rb", "8c", 0.25, 0.25, 0.25], ["Ni", "4a", 0, 0, 0], ["Mn", "4b", 0.5, 0.5, 0.5], ["Br", "24e", 0.2475, 0, 0]]}}, "values": {"formation_energy_eV_per_atom": -1.364, "energy_above_hull_meV_per_atom": 36, "band_gap_eV": 1.82, "gap_is_direct": false, "least_direct_gap_eV": 1.86, "density_g_per_cm3": 4.47, "volume_Å3_per_atom": 28.36, "magnetic_order": "ferrimagnetic", "kind_of_order_is_decided_in_this_method": true, "net_moment_μB_per_formula_unit": 3.0, "dimensions_of_bonding": 3, "is_polar": false, "nearest_neighbours_Å": {"Ni–Br": 2.56, "Mn–Br": 2.65, "Rb–Br": 3.69}, "neighbours": {"Rb": "12 Br at 3.69 Å [RbBr₁₂ cuboctahedron]", "Ni": "6 Br at 2.56 Å [NiBr₆ octahedron]", "Mn": "6 Br at 2.65 Å [MnBr₆ octahedron]", "Br": "1 Ni at 2.56 Å, 1 Mn at 2.65 Å (Ni–Br–Mn 180°) and 4 Rb at 3.69 Å"}, "lowest_mixture_of_other_formulas": [{"formula": "RbNiBr3", "space_group": "P6_3/mmc", "share_of_atoms": 0.5, "formation_energy_eV_per_atom": -1.217, "structure_is_from": "the Materials Project"}, {"formula": "RbMnBr3", "space_group": "Pnma", "share_of_atoms": 0.5, "formation_energy_eV_per_atom": -1.585, "structure_is_by_analogy": true}], "energy_above_that_mixture_meV_per_atom": 36}, "notes_on_the_results": {"notes": ["Through its 6 Br, Ni shares corners with 6 Mn. Through its 6 Br, Mn shares corners with 6 Ni. That count leaves out Rb.", "Occupations of the d shells' natural orbitals, out of 1 for each spin, with U = 1.7 eV on Mn and 2.4 eV on Ni: Ni, majority 1.00 × 5 and minority 1.00 × 3, 0.20 × 2; Mn, majority 1.00 × 3, 0.98 × 2 and minority 0.11 × 2, 0.03 × 3.", "The band gap runs from the top of the valence bands at Γ in the minority spin to the bottom of the conduction bands at X in the other. The least direct gap within one spin lies at X."]}, "run_times": {"relaxation_and_ground_state": ["The learned potential PET-OMat, first guess at the structure, which DFT may not use (10 atoms): 11 s on 4 vCPUs (AMD EPYC).", "r²SCAN+U+rVV10 single point, 9 runs (spin-polarised): from 8 s (10 atoms, 3×3×3 k-mesh, light settings) to 21 s (20 atoms, 16 k-points, light settings) on 4 vCPUs (Intel Xeon), summing to 2.1 min.", "r²SCAN+U+rVV10 relaxation, 2 runs (10 atoms, 3×3×3 k-mesh, spin-polarised, 4 steps): 12 to 17 s each on 4 vCPUs (Intel Xeon).", "r²SCAN+U+rVV10 single point with band energies (10 atoms, 5×5×5 k-mesh, bands at 21 k-points, spin-polarised): 12 s on 16 vCPUs (Intel Xeon).", "r²SCAN+U+rVV10 single point with band energies (10 atoms, 5×5×5 k-mesh, bands at 8 k-points, spin-polarised): 22 s on 4 vCPUs (Intel Xeon).", "Together these used 16 vCPU-minutes."]}}